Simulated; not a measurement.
{"series": "Ions by the loss of I from MH3I, in the gas", "what_changes": "the central atom, M", "about": "These values are gathered from the members' own records, and the series may have further members that aren't given here. A pair of members is compared in the methods that have both. The methods disagree on it if two put it in opposite orders, each by more than any stated margin, and it's otherwise too close to tell if one is within that margin. Signs are counted likewise. A percentage is null where the mean size is within the margin. Agreement between methods doesn't show that they're right.", "quantities": [{"quantity": "the threshold at 0 K of dissociative attachment, with the electron on what is lost, in eV", "methods_and_checks": ["A threshold is the least energy that an electron has to bring for the parts at rest, with no barrier or resonance calculated, and a negative one means that the step gives out energy. Single points in PySCF, in a triple-zeta basis with diffuse functions (quadruple zeta for CCSD(T)), on ωB97X-D3(BJ) structures, with a shared spin–orbit shift and, unless the value is vertical, zero-point energy. A member may never have been made. Each ion has the lowest form that any start reached. Other isomers weren't searched for, and may lie lower. Thresholds of attachment aren't checked against measurements."], "members": [{"member": "e⁻ + CH3I → CH3 + I⁻", "ωB97M-V": -0.61, "PBE0-D3(BJ)": -0.6, "r²SCAN-D4": -0.79, "B2GP-PLYP-D3(BJ)": -0.64, "CCSD(T)": -0.63}, {"member": "e⁻ + SiH3I → SiH3 + I⁻", "ωB97M-V": 0.18, "PBE0-D3(BJ)": 0.14, "r²SCAN-D4": 0.03, "B2GP-PLYP-D3(BJ)": 0.19, "CCSD(T)": 0.13}, {"member": "e⁻ + GeH3I → GeH3 + I⁻", "ωB97M-V": -0.18, "PBE0-D3(BJ)": -0.11, "r²SCAN-D4": -0.22, "B2GP-PLYP-D3(BJ)": -0.06, "CCSD(T)": -0.16}, {"member": "e⁻ + SnH3I → SnH3 + I⁻", "ωB97M-V": -0.24, "PBE0-D3(BJ)": -0.19, "r²SCAN-D4": -0.29, "B2GP-PLYP-D3(BJ)": -0.11, "CCSD(T)": -0.21}], "agreement": {"margin": 0.05, "all methods": {"on_each_member's_sign": {"agree": 3, "disagree": 0, "too_close_to_tell": 1}, "on_each_pair's_order": {"agree": 5, "disagree": 0, "too_close_to_tell": 1}}, "PBE0-D3(BJ) against ωB97M-V": {"on_each_member's_sign": {"agree": 4, "disagree": 0}, "on_each_pair's_order": {"agree": 6, "disagree": 0}, "mean_difference": 0.0225, "mean_absolute_difference_as_percent_of_the_mean_size": 14.0, "mean_absolute_difference_in_changes_between_members_as_percent_of_their_mean_size": 15.2}, "r²SCAN-D4 against ωB97M-V": {"on_each_member's_sign": {"agree": 3, "disagree": 0, "too_close_to_tell": 1}, "on_each_pair's_order": {"agree": 6, "disagree": 0}, "mean_difference": -0.105, "mean_absolute_difference_as_percent_of_the_mean_size": 34.7, "mean_absolute_difference_in_changes_between_members_as_percent_of_their_mean_size": 21.4}, "B2GP-PLYP-D3(BJ) against ωB97M-V": {"on_each_member's_sign": {"agree": 4, "disagree": 0}, "on_each_pair's_order": {"agree": 5, "disagree": 0, "too_close_to_tell": 1}, "mean_difference": 0.0575, "mean_absolute_difference_as_percent_of_the_mean_size": 24.0, "mean_absolute_difference_in_changes_between_members_as_percent_of_their_mean_size": 24.3}, "CCSD(T) against ωB97M-V": {"on_each_member's_sign": {"agree": 4, "disagree": 0}, "on_each_pair's_order": {"agree": 5, "disagree": 0, "too_close_to_tell": 1}, "mean_difference": -0.005, "mean_absolute_difference_as_percent_of_the_mean_size": 9.9, "mean_absolute_difference_in_changes_between_members_as_percent_of_their_mean_size": 11.5}}}, {"quantity": "the threshold at 0 K of dissociative ionisation, in eV", "methods_and_checks": ["A threshold is the least energy that an electron has to bring for the parts at rest, with no barrier or resonance calculated, and a negative one means that the step gives out energy. Single points in PySCF, in a triple-zeta basis with diffuse functions (quadruple zeta for CCSD(T)), on ωB97X-D3(BJ) structures, with a shared spin–orbit shift and, unless the value is vertical, zero-point energy. A member may never have been made. Each ion has the lowest form that any start reached. Other isomers weren't searched for, and may lie lower. The check that follows covers only the members that are marked as within it. On 16 measured thresholds of dissociative ionisation (of halomethanes, three hydrides and three carbonyls), ωB97M-V is off by a mean of 0.25 eV (2.1%), which passes the limit of 3% that was set beforehand, as do its trends."], "members": [{"member": "e⁻ + CH3I → CH3⁺ + I + 2 e⁻", "note": "It's within the check.", "ωB97M-V": 12.05, "PBE0-D3(BJ)": 12.36, "r²SCAN-D4": 12.37, "B2GP-PLYP-D3(BJ)": 12.05, "CCSD(T)": 12.12}, {"member": "e⁻ + SiH3I → SiH3⁺ + I + 2 e⁻", "ωB97M-V": 11.08, "PBE0-D3(BJ)": 11.33, "r²SCAN-D4": 11.37, "B2GP-PLYP-D3(BJ)": 11.12, "CCSD(T)": 11.16}, {"member": "e⁻ + GeH3I → GeH3⁺ + I + 2 e⁻", "ωB97M-V": 10.64, "PBE0-D3(BJ)": 10.87, "r²SCAN-D4": 10.94, "B2GP-PLYP-D3(BJ)": 10.75, "CCSD(T)": 10.76}, {"member": "e⁻ + SnH3I → SnH3⁺ + I + 2 e⁻", "ωB97M-V": 10.25, "PBE0-D3(BJ)": 10.41, "r²SCAN-D4": 10.46, "B2GP-PLYP-D3(BJ)": 10.36, "CCSD(T)": 10.34}], "agreement": {"margin": 0.05, "all methods": {"on_each_member's_sign": {"agree": 4, "disagree": 0}, "on_each_pair's_order": {"agree": 6, "disagree": 0}}, "PBE0-D3(BJ) against ωB97M-V": {"on_each_member's_sign": {"agree": 4, "disagree": 0}, "on_each_pair's_order": {"agree": 6, "disagree": 0}, "mean_difference": 0.237, "mean_absolute_difference_as_percent_of_the_mean_size": 2.2, "mean_absolute_difference_in_changes_between_members_as_percent_of_their_mean_size": 8.0}, "r²SCAN-D4 against ωB97M-V": {"on_each_member's_sign": {"agree": 4, "disagree": 0}, "on_each_pair's_order": {"agree": 6, "disagree": 0}, "mean_difference": 0.28, "mean_absolute_difference_as_percent_of_the_mean_size": 2.5, "mean_absolute_difference_in_changes_between_members_as_percent_of_their_mean_size": 5.8}, "B2GP-PLYP-D3(BJ) against ωB97M-V": {"on_each_member's_sign": {"agree": 4, "disagree": 0}, "on_each_pair's_order": {"agree": 6, "disagree": 0}, "mean_difference": 0.065, "mean_absolute_difference_as_percent_of_the_mean_size": 0.6, "mean_absolute_difference_in_changes_between_members_as_percent_of_their_mean_size": 6.8}, "CCSD(T) against ωB97M-V": {"on_each_member's_sign": {"agree": 4, "disagree": 0}, "on_each_pair's_order": {"agree": 6, "disagree": 0}, "mean_difference": 0.09, "mean_absolute_difference_as_percent_of_the_mean_size": 0.8, "mean_absolute_difference_in_changes_between_members_as_percent_of_their_mean_size": 2.7}}}, {"quantity": "the threshold at 0 K of dissociative attachment, with the electron on what remains, in eV", "methods_and_checks": ["A threshold is the least energy that an electron has to bring for the parts at rest, with no barrier or resonance calculated, and a negative one means that the step gives out energy. Single points in PySCF, in a triple-zeta basis with diffuse functions (quadruple zeta for CCSD(T)), on ωB97X-D3(BJ) structures, with a shared spin–orbit shift and, unless the value is vertical, zero-point energy. A member may never have been made. Each ion has the lowest form that any start reached. Other isomers weren't searched for, and may lie lower. Thresholds of attachment aren't checked against measurements."], "members": [{"member": "e⁻ + CH3I → CH3⁻ + I", "ωB97M-V": 2.26, "PBE0-D3(BJ)": 2.45, "r²SCAN-D4": 2.35, "B2GP-PLYP-D3(BJ)": 2.33, "CCSD(T)": 2.26}, {"member": "e⁻ + SiH3I → SiH3⁻ + I", "ωB97M-V": 1.66, "PBE0-D3(BJ)": 1.79, "r²SCAN-D4": 1.76, "B2GP-PLYP-D3(BJ)": 1.86, "CCSD(T)": 1.69}, {"member": "e⁻ + GeH3I → GeH3⁻ + I", "ωB97M-V": 1.11, "PBE0-D3(BJ)": 1.28, "r²SCAN-D4": 1.21, "B2GP-PLYP-D3(BJ)": 1.33, "CCSD(T)": 1.17}, {"member": "e⁻ + SnH3I → SnH3⁻ + I", "ωB97M-V": 0.83, "PBE0-D3(BJ)": 0.95, "r²SCAN-D4": 0.87, "B2GP-PLYP-D3(BJ)": 0.98, "CCSD(T)": 0.84}], "agreement": {"margin": 0.05, "all methods": {"on_each_member's_sign": {"agree": 4, "disagree": 0}, "on_each_pair's_order": {"agree": 6, "disagree": 0}}, "PBE0-D3(BJ) against ωB97M-V": {"on_each_member's_sign": {"agree": 4, "disagree": 0}, "on_each_pair's_order": {"agree": 6, "disagree": 0}, "mean_difference": 0.153, "mean_absolute_difference_as_percent_of_the_mean_size": 10.4, "mean_absolute_difference_in_changes_between_members_as_percent_of_their_mean_size": 5.2}, "r²SCAN-D4 against ωB97M-V": {"on_each_member's_sign": {"agree": 4, "disagree": 0}, "on_each_pair's_order": {"agree": 6, "disagree": 0}, "mean_difference": 0.0825, "mean_absolute_difference_as_percent_of_the_mean_size": 5.6, "mean_absolute_difference_in_changes_between_members_as_percent_of_their_mean_size": 3.9}, "B2GP-PLYP-D3(BJ) against ωB97M-V": {"on_each_member's_sign": {"agree": 4, "disagree": 0}, "on_each_pair's_order": {"agree": 6, "disagree": 0}, "mean_difference": 0.16, "mean_absolute_difference_as_percent_of_the_mean_size": 10.9, "mean_absolute_difference_in_changes_between_members_as_percent_of_their_mean_size": 10.3}, "CCSD(T) against ωB97M-V": {"on_each_member's_sign": {"agree": 4, "disagree": 0}, "on_each_pair's_order": {"agree": 6, "disagree": 0}, "mean_difference": 0.025, "mean_absolute_difference_as_percent_of_the_mean_size": 1.7, "mean_absolute_difference_in_changes_between_members_as_percent_of_their_mean_size": 4.1}}}]}